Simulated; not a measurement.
{"formula": "Sr7Zr(BO3)6", "space_group": "R-3", "property": "point defect", "of": {"defect": "F on O's site", "site": ["O", "18f", 0.0093, 0.7441, 0.7973]}, "method": {"name": "r²SCAN supercell at one k-point, searched from several starting structures in PBEsol, corrected for its size, and set against HSE06's band edges", "program": "VASP 6.6.1, with our DFT code for the band edges and the permittivity, and pydefect 0.10.1 for the correction"}, "notes": ["Only the nearest neighbours are listed, so longer bonds may be left out.", "The remaining notes are on the crystal's structure and ground state.", "The gap in r²SCAN is typically 20 to 30% too narrow, by our tests."], "caution": "Some of these results are doubtful; see the notes after them.", "values": {"stable_charges": null, "transition_levels": null, "formation_energy_with_fermi_level_at_valence_band_top_eV": null, "formation_energy_with_fermi_level_in_mid_gap_eV": null}, "structure": {"cell": {"a": 12.511, "c": 9.448}, "sites": [["Sr", "3a", 0, 0, 0], ["Sr", "18f", 0.0415, 0.4618, 0.3177], ["Zr", "3b", 0, 0, 0.5], ["B", "18f", 0.055, 0.1997, 0.2426], ["O", "18f", 0.0093, 0.7441, 0.7973], ["O", "18f", 0.0423, 0.1575, 0.3837], ["O", "18f", 0.0501, 0.8678, 0.1564]], "relaxed_in": "r²SCAN", "starting_structure": "a calculated one from the Materials Cloud three-dimensional crystals database, as copied in the data set Massive Atomic Diversity"}, "ground_state": {"method": "r²SCAN", "program": "our DFT code", "energy_above_hull_meV_per_atom": 0, "magnetic_order": "none"}, "notes_on_the_results": {"notes": ["Charges from +1 to −3 were calculated, in a supercell of 64 atoms whose images lie 9.6 Å apart. There, at one mean-value k-point, away from Γ, VASP relaxed 19 defect structures with PBEsol, and then, with r²SCAN, the best at each charge that the defect held. A relaxation stops, often at its first step in the second functional, once it is predicted to gain under 4 meV more in the first or 8 meV in the second, and that gain is counted. One that runs out of steps may have up to 50 meV left. The size correction (after Kumagai and Oba) uses a static permittivity of 10.5 to 11.0 by axis. Of three sites it is on the one that is lowest at a charge of +1, by 0.02 and 0.46 eV in PBEsol. Its other charges were started only there, and on another site its levels may differ.", "The band edges are HSE06's, by our DFT code, 5.9 eV apart. Aligned by the mean electrostatic potential, HSE06's valence-band top lies 0.83 eV below r²SCAN's, and its conduction-band bottom 0.36 eV above r²SCAN's, whose gap is 4.67 eV with the supercell's settings. Unless it is said below, a deep level stays put while those edges move, so its depth changes by that edge's shift.", "The defect's levels aren't settled, since at a charge of −3 the whole cell rearranged. Started from the same rearrangement, the perfect supercell gains nothing that matters in PBEsol, so the rearrangement is the defect's own, and reaches too far for this cell.", "The study goes on without counting those runs of the defect, so none of the numbers below is settled. That leaves no calculated state at a charge of −3, though one there may be stable. It may lie far lower, so any formation energy below may be far too high, and any charge beyond those that were calculated is a guess. As the Fermi level rises through the gap, the defect's charge goes from +1 to −1, then −2. (+1/−1) lies 4.59 eV above the valence-band top and 1.28 eV below the conduction-band bottom. It takes more than one electron at once (negative U), and there the charge 0 lies 0.37 eV higher. (−1/−2) lies 5.52 eV above the valence-band top and 0.34 eV below the conduction-band bottom. A missing state could only deepen the donor level.", "At a charge of +1, it has 1 B at 1.46 Å, where O had 1 B at 1.36 Å. At a charge of −1, it has 3 Sr at 2.43 to 2.47 Å, 1 B at 2.43 Å and 3 O at 2.66 to 2.84 Å, where O had 1 B at 1.36 Å, 2 O at 2.38 to 2.41 Å and 2 Sr at 2.51 to 2.57 Å, and lies 0.4 Å off the site, and one B atom has moved 0.8 Å away from the defect's site. At a charge of −2, with one unpaired electron and 67% of the atoms' spin on one Zr, it has 3 Sr at 2.37 to 2.43 Å, 1 B at 2.55 Å and 3 O at 2.63 to 2.77 Å, where O had 1 B at 1.36 Å, 2 O at 2.38 to 2.41 Å and 2 Sr at 2.51 to 2.57 Å, and lies 0.6 Å off the site, and one B atom has moved 0.8 Å away from the defect's site.", "Formation energy, not settled: 0.45 eV with the Fermi level in mid-gap (−2.48 eV at the valence-band top and 0.49 eV at the conduction-band bottom), under the conditions of growth that favour the defect most, with chemical potentials, counted from the elements at 0 K, of −5.12 eV for F and −4.35 eV for O, in equilibrium with solid Sr₃(BO₃)₂ from the Materials Project, solid ZrB₂ from the Materials Project, solid SrF₂ from the Materials Project and solid Sr₃B₆O₁₁F₂ from the Materials Project. Where the energy is below zero, the defect would form until it had moved the Fermi level.", "At a charge of −1 the defect can capture a hole from the valence-band top, which frees 4.22 eV. Its luminescence isn't settled, since its levels aren't, so these numbers are only for information. The atoms then move, by 4.5 amu^½ Å in mass-weighted distance, and give 1.71 eV to phonons, so the emission peaks at 2.50 eV. Of that relaxation, 0.43 eV is the correction for the cell's size, mostly for the ions' polarisation beyond it. The motion and its forces are only those within the cell. By the forces that set off that motion, the phonons' mean energy is 80 meV, and so the Huang–Rhys factor is 21. That makes the band 0.87 eV wide at half its height in the cold, and 0.91 eV at 300 K. The two states' parabolas cross 0.92 eV up, which is the classical barrier to capture without light. Any error in HSE06's gap passes into these energies. This capture is at the level (0/−1), 4.22 eV above the valence-band top and 1.65 eV below the conduction-band bottom. That isn't among the levels above, since the state at a charge of 0 misses being stable by 0.37 eV where it comes nearest. In that state, with one unpaired electron and 52% of the atoms' spin on one Zr, it has 1 B at 1.52 Å, where O had 1 B at 1.36 Å, and lies 0.3 Å off the site.", "These further numbers aren't settled. A state at a charge of −3 isn't counted, since the whole cell rearranged. If it is counted, then by r²SCAN's own states, at +1, 0, −1, −2 and −3, the uncounted state at a charge of −3 misses being stable by 0.45 eV."], "on_the_method": {"known_error": "Twenty donors' levels were 0.15 eV from measured ones on average, but the seven deeper than 0.1 eV were 0.4 off and the worst 1.4; formation energies were 0.5 eV off for Schottky and Frenkel pairs, nearly all in halides, and a like calculation of neutral oxygen vacancies was 0.8 eV off."}}, "run_times": {"this_property": ["Our DFT code, r²SCAN single point (32 atoms, 3×3×3 k-mesh): 14 s on 4 vCPUs (AMD EPYC).", "Our DFT code, HSE06 single point with band energies (32 atoms, 3×3×3 k-mesh, bands at 1 k-point): 97 s on 16 vCPUs (AMD EPYC).", "Our DFT code, r²SCAN single point with band energies (32 atoms, 54 k-points, bands at 4 k-points): 9 s on 16 vCPUs (AMD EPYC).", "Our DFT code, r²SCAN DFPT Γ-point phonons, permittivity and Born charges with their ground state (32 atoms, 3×3×3 k-mesh, further k-points of its own for the field's response): 60 s on 16 vCPUs (AMD EPYC).", "pydefect, finite-size charge corrections, 21 runs: 2 s each on 4 vCPUs, summing to 42 s.", "Its runs, timed or not, include those on the perfect crystal, and any on an element, but not those behind its hull of competing phases."]}}